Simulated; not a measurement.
{"film": "amorphous In–Ga–Zn oxide (In:Ga:Zn = 1:4:1)", "defect": "two H in an oxygen vacancy", "method": "Plane-wave PAW DFT in VASP 6.6.1, with the potentials In_d, Ga_d_GW, Zn, O and H, at 450 eV, in a periodic amorphous cell of about 72 metal atoms, made self-consistent at the one k-point (¼, ¼, ¼). Each run begins with a rough one in PBEsol, which in a charged cell gives a BRMIX warning, as it starts from neutral atoms. Every run is a single point at a structure that r²SCAN relaxed in our DFT code, in a cell that a learned potential had quenched. A defect's structure is a minimum from a search about one site. It needn't be the lowest there, nor its charge the stable one. The cell has one defect for about 100 O, and a uniform background cancels any charge. Its O are matched to the perfect film's by the least movement, which also names any vacant site, and a distance from the defect is from the nearest of that site and its H. r²SCAN and LAK are meta-GGAs, and HSE06 is a screened hybrid. A quadrupole coupling, as NMR sees it, is C_Q = eQV_zz/h, where V_zz is the largest principal value in size of the electric field gradient at the nucleus, with the atoms at rest and no spin. η is that tensor's asymmetry, from 0 to 1, and near 1 the sign of C_Q means little. Q is 2.85783 for ²H, −25.58 for ¹⁷O, 772 for ¹¹⁵In, 107 for ⁷¹Ga and 122 for ⁶⁷Zn, in mb (Pyykkö, Mol. Phys. 116, 1328, 2018), the last good to 8%. The cores are frozen, so their polarisation is left out. The atoms described are any H, any hydroxyl's O, the nearest metal to any H on metal and, where electrons are trapped, the nearby metal or pair of metals whose spheres gain most s electrons in r²SCAN. Beside an H, those must also match the metals that hold the electrons in our DFT code. If that leaves no O or no metal, the most changed one is added, which is that within 4 Å whose 1s level the defect moves most, up or down. In, Ga and Zn count as bonded to O within 2.65, 2.35 and 2.5 Å, and to H within 2.45, 2.2 and 2.25, and H to O within 1.3.", "film's_making": "The film is modelled by 8 cubic, periodic and stoichiometric cells of 174 atoms, with no surface and no hydrogen of their own. A learned potential cooled each from a melt, at 10 K/ps from 1,900 to 700 K, at no pressure. r²SCAN relaxed the cells to zero pressure, though a cube keeps a shear stress of about 1 GPa, and aged them: it put a vacancy (neutral, and +2) or a proton at each O, or a hydride beside each metal atom, relaxed, undid that and relaxed again, and kept any form that was over 0.04 eV lower with no O–O or metal–metal bond. A wider search can still find lower ones. A sputtered or ALD film isn't made so, and its structure may differ.", "known_errors": "Against PySCF's r²SCAN with all electrons in 11 small molecules, the gradients at In, Ga and Zn were on average 10 to 12% too small with the usual potentials, and 2 to 4% with semicore ones, which free the next s and p shells. With either they were about 4% too small at O, and 3% too large at H. In four cells of amorphous InGaZnO₄, semicore potentials raised In's by 10%, Ga's by 9% and Zn's by 4%. No value here is corrected for that. In five defects' cells with the usual potentials, a cutoff of 600 eV or four k-points moved an element's in r²SCAN by under 1% on average. No larger cell was tried, and no second code has repeated a film.", "lab_check": "Against seven measured couplings of Zn, Ga and O in crystalline oxides and hydroxides, r²SCAN's median miss was 20%, which misses our bar of 15%, LAK's 20% and HSE06's 18%. r²SCAN's were 20 to 26% too small at three Ga, 43% at the one Zn, and up to 17% too large at three O. With semicore potentials, which we tried afterwards, its median miss was 18%. We found none at In or H, or in a film.", "series": "Quadrupole couplings: pairs of H in oxygen vacancies in amorphous In–Ga–Zn oxide (In:Ga:Zn = 1:4:1)", "cell": {"name": "cell 4, site 108", "atoms_with_no_defect": "In12 Ga48 Zn12 O102", "side_Å": 12.87, "film's_density_g/cm³": 5.53}, "charge": "+2", "hydrogen_is": "one H on metal and a hydroxyl", "metals_about_the_vacant_site_in_the_perfect_film": "Ga2Zn", "atoms_within_4_Å_of_the_defect_or_described_below,_by_their_numbers_in_this_cell,_xyz_in_Å": "the vacant site: 0.35 0.24 -0.06; H 173: 0.00 0.00 0.00; H 174: -1.03 -0.81 -2.97; O 163: -1.42 -0.14 -2.38; Ga 21: -0.47 -1.49 -0.10; O 150: -0.83 -2.26 -4.30; Ga 34: 0.64 1.08 1.94; Ga 54: -3.18 0.07 -3.14; Zn 63: -0.20 1.38 -2.38; O 152: 2.22 0.31 1.49; O 157: 0.30 -2.41 -1.54; O 103: -2.75 -0.31 -4.86; O 108: -0.94 1.92 1.53; Ga 40: -0.58 -3.42 -2.87; O 97: 0.58 -2.32 1.30; Ga 37: -2.50 -2.12 -5.14; O 168: -2.23 -1.96 0.02; Ga 39: 2.24 -1.55 1.47; O 120: -1.89 -0.70 2.45; Zn 60: 0.69 -1.75 -5.53; O 144: -4.13 -0.94 -1.89; O 95: -0.53 2.17 -4.27; O 93: 1.67 1.33 -2.90; Ga 49: -2.47 0.98 1.97; O 102: -0.98 2.92 -1.53; O 161: 0.91 0.19 -5.58; In 4: -1.18 0.90 -5.92; O 109: -3.31 1.06 0.25; O 141: -2.14 -4.05 -2.19; O 145: 3.14 -2.11 -0.03; O 151: 0.32 0.35 3.62; O 80: 1.79 3.64 -0.36; Ga 57: -3.63 -0.73 -0.16; O 160: 3.76 0.95 -1.43; O 153: -3.71 1.80 -2.86; O 130: -3.92 -2.88 -4.24; Ga 20: 2.12 -2.81 -1.45; Ga 27: 3.02 0.03 -2.86; O 154: 1.04 2.77 2.83; Ga 55: 3.15 2.71 -1.25", "about_this_form": ["A wider search in r²SCAN has since found a lower form at this site and charge.", "The perfect film here is a lower form of the cell, to which the search for this defect led."], "nuclei": [{"nucleus": "²H of atom 173", "is": "an H on metal", "neighbours_(and_how_many_O_each_metal_has)": "Ga at 1.57 Å (3 O); nearest O at 2.63 and 2.69 Å", "C_Q_MHz": {"r²SCAN": 0.074, "LAK": 0.077, "HSE06": 0.075}, "η": {"r²SCAN": 0.16, "LAK": 0.16, "HSE06": 0.17}}, {"nucleus": "²H of atom 174", "is": "a hydroxyl's H", "neighbours_(and_how_many_O_each_metal_has)": "nearest O at 0.981 and 1.97 Å; its O has Ga at 1.93 Å (4 O), Zn at 1.95 Å (4 O)", "C_Q_MHz": {"r²SCAN": 0.248, "LAK": 0.247, "HSE06": 0.249}, "η": {"r²SCAN": 0.06, "LAK": 0.06, "HSE06": 0.06}}, {"nucleus": "¹⁷O of atom 163", "is": "a hydroxyl's O", "neighbours_(and_how_many_O_each_metal_has)": "Ga at 1.93 Å (4 O), Zn at 1.95 Å (4 O); H at 0.981 Å", "from_the_defect_Å": 0.98, "in_the_perfect_film": "Ga at 1.82 Å (4 O), Zn at 1.95 Å (4 O), Ga at 2.00 Å (5 O)", "moved_from_there_Å": 0.42, "in_the_perfect_film_in_r²SCAN": {"C_Q_MHz": 4.89, "η": 0.81}, "C_Q_MHz": {"r²SCAN": 5.69, "LAK": -5.8, "HSE06": 5.75}, "η": {"r²SCAN": 0.94, "LAK": 0.95, "HSE06": 0.93}}, {"nucleus": "⁷¹Ga of atom 21", "is": "the nearest metal to an H on metal", "neighbours": "O at 1.82, 1.87 and 1.94 Å; H at 1.57 Å; nearest metal Ga at 3.14 Å", "from_the_defect_Å": 1.57, "in_the_perfect_film": "O at 1.84, 1.85, 1.87, 2.00 and 2.29 Å; nearest metal Zn at 2.85 Å", "moved_from_there_Å": 0.47, "in_the_perfect_film_in_r²SCAN": {"C_Q_MHz": 21.4, "η": 0.81}, "C_Q_MHz": {"r²SCAN": -23.1, "LAK": -23.1, "HSE06": -23.6}, "η": {"r²SCAN": 0.9, "LAK": 0.91, "HSE06": 0.91}}], "other_atoms_within_4_Å": {"columns": "the atom (and its neighbours), its distance from the defect in Å, C_Q in MHz in the perfect film in r²SCAN, the same here in r²SCAN, LAK and HSE06, and η here in r²SCAN", "rows": ["O 150 (Ga2Zn) 1.97 5.86 4.61 4.31 4.77 0.41", "Ga 34 (4 O, was 5 O) 2.19 34.6 -32.7 -32.9 -34.1 0.69", "Ga 54 (4 O) 2.33 19.3 21.1 21.3 21.8 0.97", "Zn 63 (4 O) 2.42 14.4 21.7 22.1 22.1 0.23", "O 152 (InGa2) 2.43 5.23 4.90 4.59 5.05 0.73", "O 157 (Ga3) 2.53 6.29 6.00 5.59 6.22 0.17", "O 103 (InGa2) 2.61 5.44 5.18 4.88 5.35 0.52", "O 108 (Ga3) 2.63 5.04 5.15 4.84 5.25 0.50", "Ga 40 (4 O) 2.64 6.9 11.5 11.5 12.0 0.29", "O 97 (Ga3) 2.72 5.42 5.94 5.59 6.13 0.23", "Ga 37 (4 O) 2.93 22.7 20.7 20.7 21.3 0.71", "O 168 (InGa2) 2.97 4.89 5.37 5.11 5.52 0.47", "Ga 39 (4 O) 3.02 -13.4 -11.0 -10.9 -11.6 0.48", "O 120 (Ga3) 3.17 5.01 4.69 4.45 4.84 0.35", "Zn 60 (4 O) 3.22 15.8 18.8 19.3 -19.1 0.96", "O 144 (Ga3) 3.29 6.18 6.14 5.80 6.31 0.30", "O 95 (In2GaZn, was In2Ga) 3.30 3.91 1.86 1.82 1.94 0.86", "O 93 (Ga2Zn) 3.31 3.37 3.38 3.20 3.49 0.40", "Ga 49 (4 O) 3.31 -17.9 -18.8 -18.9 -19.5 0.98", "O 102 (Ga2Zn) 3.33 5.30 5.79 5.49 5.90 0.52", "O 161 (InGaZn, was InGa2Zn) 3.40 4.08 4.23 3.93 4.43 0.20", "In 4 (6 O) 3.41 -171 202 201 214 0.65", "O 109 (Ga3) 3.48 5.46 5.41 5.10 5.56 0.43", "O 141 (InGaZn) 3.51 5.79 5.82 5.33 6.07 0.44", "O 145 (Ga3) 3.65 6.22 6.21 5.79 6.42 0.26", "O 151 (Ga3) 3.65 6.04 5.88 5.55 6.09 0.30", "O 80 (Ga3) 3.70 5.41 5.38 5.02 5.57 0.40", "Ga 57 (4 O) 3.71 17.2 17.5 17.3 17.9 0.94", "O 160 (Ga3) 3.74 5.37 5.28 4.84 5.54 0.21", "O 153 (Ga3) 3.75 6.57 6.34 5.95 6.52 0.06", "O 130 (Ga2Zn) 3.77 5.57 5.34 5.05 5.47 0.36", "Ga 20 (4 O) 3.79 17.7 -19.6 -19.5 -20.2 0.65", "Ga 27 (4 O) 3.87 19.9 -18.8 -18.7 -19.7 0.84", "O 154 (Ga4) 3.91 1.43 1.60 1.50 1.69 0.34", "Ga 55 (4 O) 3.91 16.3 16.8 17.0 17.2 0.63"]}, "run_times": ["r²SCAN ground state, with core levels and field gradients, in VASP, 2 runs (174 to 175 atoms): 750 to 908 s each on 16 vCPUs (AMD EPYC, Intel Xeon).", "LAK ground state, with core levels and field gradients, in VASP (175 atoms): 900 s on 16 vCPUs (Intel Xeon).", "HSE06 ground state, with core levels and field gradients, in VASP (175 atoms): 3,474 s on 16 vCPUs (AMD EPYC)."]}